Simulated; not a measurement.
{"formula": "CoCl2", "space_group": "R-3m", "property": "relaxed structure and ground state", "method": {"name": "r²SCAN", "program": "VASP 6.6.1", "in_general": "The crystal is relaxed with density functional theory in VASP, a plane-wave PAW code, using r²SCAN, a meta-GGA functional, with spin. DFT starts from a learned potential's guess (PET-MAD or PET-OMat) where that lies near the starting structure, and from the starting structure too where the guess goes far. A few collinear magnetic orders are tried wherever a moment survives, and the relaxation keeps the starting symmetry unless such an order lowers it. All this is at 0 K, for perfectly ordered crystals, without zero-point energy, spin–orbit coupling, a Hubbard U or long-range dispersion forces. VASP gives the energies, forces and stresses, and our own optimiser moves the atoms and the cell, with the stress corrected for the finite cutoff."}, "caution": "Some of these results are doubtful; see the notes after them.", "structure": {"cell": {"a": 3.549, "c": 17.994}, "sites": [["Co", "3a", 0, 0, 0], ["Cl", "6c", 0, 0, 0.2599]], "relaxed_in": "r²SCAN", "starting_structure": "a measured one from the Crystallography Open Database", "before_relaxation": {"space_group": "R-3m", "cell": {"a": 3.543, "c": 17.431}, "sites": [["Co", "3a", 0, 0, 0], ["Cl", "6c", 0, 0, 0.25]]}}, "values": {"volume_Å3_per_atom": 21.8, "density_g_per_cm3": 3.3, "formation_energy_eV_per_atom": -1.023, "cohesive_energy_eV_per_atom": 3.44, "band_gap_eV": 1.59, "least_direct_gap_eV": 1.65, "magnetic_order": "ferromagnetic", "net_spin_moment_μB_per_formula_unit": 3.0, "largest_atomic_spin_moment_μB": 2.61}, "measured": ["Measured at an unlisted temperature: a = 3.543 Å and c = 17.431 Å (Zeitschrift für Kristallographie 88, 136, 1934; COD 1011293). Cells that old were often given in kX units, and so may be 0.2% too short. The relaxed volume is 3.6% larger. In the measured cell, the relaxed fractional coordinates put every atom within 0.18 Å of its measured place. One Co atom's 6 nearest Cl in the measured crystal lie at a mean of 2.51 Å, and in the relaxed one the same atoms lie at a mean of 2.44 Å. Either the calculation or the measurement may be at fault, since published coordinates are often much less sure than the cell."], "notes_on_the_results": {"notes": ["Relaxed CoCl₂: space group R-3m, 3 atoms in the primitive cell, 21.80 Å³ per atom, 3.30 g/cm³", "Neighbours: Co has 6 Cl at 2.44 Å [CoCl₆ octahedron, angles 87 to 93°]. Cl has 3 Co at 2.44 Å. The shortest Co–Co distance is 3.55 Å.", "The strongest bonds, judged by their lengths, form layers, and the shortest contact between those is Cl–Cl at 3.93 Å.", "DFT ends in this structure both from the starting structure and from a learned potential's guess.", "Formation energy: −1.023 eV per atom, from ferromagnetic fcc Co (space group Fm-3m, lower in r²SCAN than its usual form) and Cl₂ molecules.", "Cohesive energy: 3.44 eV per atom, from free atoms. The elements' own are Co 4.70, Cl 1.28. These all leave out spin–orbit coupling, which usually lowers a free atom's energy more than a bound one's, and so would probably lower the crystal's cohesive energy by up to about 0.06 eV per atom.", "Magnetism: undecided, since the lowest states are too close to rank with confidence. One has opposed spins and no net moment, and the results here are for another, which is ferromagnetic, with a net moment of 3.00 μB per formula unit (μ₀M = 0.535 T). The moments within atomic spheres, whose radii are about 0.4 of each atom's shortest bond and so grow with it, are Co 2.61, Cl 0.14 μB.", "No state is clearly lower than this one, of those found from ten collinear starts. On the structure relaxed from parallel spins, rougher runs with fewer k-points give the states these energies in meV per Co, by the share of Co–Co pairs that are opposed: none at 3.55 Å and all at 6.32 Å, −0.9; none at 3.55 Å and half at 6.32 Å, −0.7; parallel, 0; 1/3 at 3.55 Å and 1/6 at 6.32 Å, +2.9. With each relaxed and with the full k-points, the best other state lies 1.1 meV per Co lower. That is within these runs' error, and here parallel spins are shown. In the rougher runs, an opposed order at +4.0 meV per Co has a gap in r²SCAN that is 0.08 eV wider than parallel spins'. The list leaves out further states, from +4.0 up.", "Band gap (r²SCAN): 1.59 eV, indirect, from the zone-boundary point k = (0, 0.5, 1) to a point near k = (0.31, 0.36, 0.61). Both edges belong to the minority spin. The least direct gap within one spin is 1.65 eV, at a point near k = (0.21, 0.39, 1). Here k is in the reciprocal axes of the conventional cell."]}, "run_times": {"this_calculation": ["VASP, r²SCAN single point, 16 runs (light settings): from 16 s (3 atoms, 64 k-points) to 9.8 min (12 atoms, 64 k-points, spin-polarised) on 4 vCPUs (Intel Xeon), summing to 42 min.", "The learned potential PET-OMat, finite-difference Hessian to precondition DFT's relaxation, 5 runs: from 6 s (6 atoms) to 8 s (3 atoms) on 4 vCPUs (AMD EPYC), summing to 37 s.", "VASP, r²SCAN relaxation, 3 runs (3 atoms, spin-polarised): from 2.3 min (75 k-points, 3 steps) to 6.8 min (81 k-points, 9 steps) on 4 vCPUs (Intel Xeon), summing to 12 min.", "VASP, r²SCAN relaxation, 2 runs (spin-polarised, 3 steps): 2.7 min (3 atoms, 338 k-points) and 6.4 min (6 atoms, 169 k-points) on 16 vCPUs (AMD EPYC).", "VASP, r²SCAN single point with band energies (3 atoms, 338 k-points, bands at 123 k-points, spin-polarised): 2.5 min on 4 vCPUs (Intel Xeon).", "Together these used 6.3 vCPU-hours."]}}